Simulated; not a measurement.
{"material": "amorphous Al₃₉Si₃₁Hf₂₁Zr₉ oxynitride with 50% N", "nominal_atomic_percent": {"Al": 15.96, "Hf": 8.59, "N": 29.54, "O": 29.54, "Si": 12.68, "Zr": 3.68}, "how_its_cells_were_made": "The learned potential PET-MAD-S 1.6 cooled 6 melts of about 103 atoms (starting temperature 4100 to 4400 K) at 91 to 97 K/ps, with its pressure corrected to DFT's, to 45% of their starting temperature, and then to 300 K in a few ps. VASP, in r²SCAN+rVV10 without spin, then relaxed each glass's atoms and volume at 0 K. Springs kept the hot anions from pairing. So fast a quench leaves more disorder than a real glass has, and the composition may really crystallise or unmix.", "cell": "Number 3 of 6. One cell's values scatter about the glass's.", "atoms_in_the_cell": {"Al": 16, "Hf": 9, "N": 30, "O": 29, "Si": 13, "Zr": 3}, "structure": {"method": "A learned potential's quench, last relaxed in r²SCAN+rVV10 by our DFT code.", "cubic_cell_side_angstrom": 10.585, "positions_angstrom": {"Al": [[5.86, 7.23, 5.5], [8.34, 1.95, 6.91], [4.05, 0.68, 1.2], [8.86, 8.03, 1.65], [3.22, 3.75, 8.34], [0.86, 10.18, 1.19], [3.39, 5.3, 0.4], [0.3, 2.52, 6.51], [2.21, 8.19, 5.08], [8.92, 6.86, 4.51], [6.24, 0.74, 9.47], [0.8, 6.95, 2.47], [7.37, 4.2, 4.58], [4.19, 10.45, 6.03], [5.57, 2.51, 7.26], [6.16, 1.93, 4.66]], "Hf": [[0.44, 7.17, 10.01], [4.16, 8.9, 3.04], [9.5, 4.52, 1.81], [10.38, 3.63, 9.48], [6.1, 6.28, 2.84], [7.09, 9.78, 3.17], [0.53, 6.2, 6.95], [2.61, 1.05, 9.18], [9.69, 1.74, 3.6]], "N": [[2.41, 6.81, 6.28], [1.86, 1.71, 5.68], [7.62, 9.32, 1.1], [3.24, 9.94, 7.67], [4.47, 6.14, 4.67], [0.43, 5.54, 8.84], [7.27, 6.04, 4.76], [3.42, 4.07, 6.46], [6.64, 6.29, 9.52], [6.21, 9.52, 8.9], [4.22, 8.1, 9.53], [4.21, 5.15, 2.2], [5.97, 3.45, 3.59], [1.01, 9.53, 5.81], [7.8, 6.36, 1.62], [9.57, 1.23, 5.55], [10.24, 5.94, 3.59], [5.46, 9.05, 6.57], [9.64, 2.69, 7.9], [2.43, 7.48, 3.29], [4.06, 5.03, 9.33], [6.79, 1.09, 7.66], [8.77, 8.6, 3.72], [2.16, 0.95, 0.67], [5.91, 8.19, 3.84], [8.74, 4.47, 10.48], [3.18, 9.86, 4.61], [0.81, 0.44, 3.21], [4.68, 1.67, 5.74], [0.32, 4.35, 5.93]], "O": [[9.76, 7.38, 5.98], [9.95, 0.07, 0.42], [8.37, 0.84, 2.39], [7.02, 0.42, 4.69], [6.17, 4.0, 7.97], [0.26, 5.9, 1.13], [5.17, 0.02, 2.5], [7.51, 1.21, 10.5], [3.39, 9.39, 1.26], [3.32, 2.9, 3.77], [7.2, 2.92, 5.82], [4.62, 0.6, 10.15], [1.75, 2.87, 8.8], [5.12, 7.54, 1.52], [0.82, 8.14, 8.09], [8.26, 9.42, 6.97], [2.47, 6.87, 0.48], [1.58, 9.05, 10.29], [5.11, 6.25, 7.1], [9.0, 7.35, 10.25], [0.96, 0.3, 8.27], [4.2, 2.46, 1.57], [2.08, 5.0, 3.86], [4.14, 2.21, 8.33], [0.45, 3.32, 3.36], [0.08, 8.39, 1.67], [10.46, 2.89, 0.99], [2.17, 4.1, 0.66], [8.61, 3.57, 3.48]], "Si": [[3.01, 8.35, 0.06], [5.54, 5.36, 8.58], [6.81, 9.95, 7.35], [4.55, 3.49, 2.77], [3.26, 2.67, 5.44], [1.47, 9.55, 7.55], [1.67, 0.26, 4.71], [4.63, 9.02, 8.21], [8.02, 5.95, 10.46], [0.55, 4.68, 4.33], [8.42, 0.26, 0.81], [3.28, 5.97, 3.47], [3.73, 5.73, 6.17]], "Zr": [[6.21, 8.09, 10.49], [1.82, 2.63, 1.81], [9.49, 9.55, 5.46]]}}, "density": {"method": "The volume that VASP's r²SCAN+rVV10 gave after the learned potential's quench.", "known_error": "It was 4% from the measured density (root mean square) in 45 oxide glasses and dense films.", "g_per_cm3": 4.99}, "thermal_conductivity": {"method": "Calculated by the harmonic theory of Allen and Feldman, in r²SCAN+rVV10 without spin, by our plane-wave PAW DFT code. That relaxed the cell's atoms again at its volume, to 0.003 eV/Å, and found its force constants by perturbation theory, at 500 eV and Γ. They were interpolated to 4×4×4 wavevectors, with the long-ranged forces of the Born charges. A mode's diffusivity sums its couplings to the others by the heat flux, and we gave that sum's delta function a Gaussian's standard deviation of 1.5 meV, which is four spacings of the lower half of the modes. The modes have Bose–Einstein statistics, and the structure is frozen at every temperature. Anharmonicity, the long free paths of sound waves, any electrons' heat and a film's interfaces are left out.", "known_error": "It usually reads low, and it failed its check on films. For about 55 bulk oxide glasses at room temperature, it gave a median 0.8 of the measured value, and 0.65 to 1.1 for eight in ten. About a quarter of those were measured as diffusivities, which we multiplied by our own heat capacities. For 19 oxide and nitride films the median was 0.8 too, but that range was 0.5 to 1.6, and it predicted the changes between one laboratory's films no better than assuming none. In–Zn and In–Ga–Zn oxides read 0.45 to 0.75, and no oxide of Hf or Zr could be checked. Other temperatures are nearly unchecked, and the cold values can be much lower still, as Si₃N₄'s was at 100 K.", "at_300_k_w_per_m_k": 0.929, "along_x_y_and_z_at_300_k_w_per_m_k": [0.938, 0.919, 0.93], "by_temperature_w_per_m_k": {"100 K": 0.38, "150 K": 0.575, "200 K": 0.728, "250 K": 0.843, "300 K": 0.929, "400 K": 1.04, "500 K": 1.11, "600 K": 1.15}}, "dielectric_response": {"method": "Perturbation theory in r²SCAN+rVV10 by our DFT code, on a shifted 2×2×2 mesh, with the ions' part from the harmonic modes at Γ. One soft mode can dominate that part in a cell.", "known_error": "These weren't themselves checked against measurements. In 356 oxide cells both constants were a median 2% above those of a method in VASP, whose static constant erred by about 25% against measured oxides. That one was 1.6 to 1.8 times too high for five of nine films with much La or Zr, and only 0.4 to 0.6 of the four highest measured constants, those of Nb₂O₅, SrTa₂O₆, LaLuO₃ and a bismuth borate.", "electronic_dielectric_constant": 4.18, "static_dielectric_constant": 12.4, "mean_born_charges_e": {"Al": 2.84, "Hf": 4.49, "N": -2.59, "O": -2.21, "Si": 3.23, "Zr": 4.6}}, "run_times": ["r²SCAN+rVV10 relaxation, perturbation theory with a field and Allen–Feldman sums in our DFT code (100 atoms): 457 s on 16 vCPUs (AMD EPYC)."]}